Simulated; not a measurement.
{"conductor": "IrAl (CsCl type)", "boundary": "Σ7 (321)[-111] symmetric tilt boundary", "disorientation_deg": 38.2, "series": ["The resistance of grain boundaries in IrAl (CsCl type): symmetric tilt about [-111]", "The resistance of grain boundaries in IrAl (CsCl type): symmetric tilt about [11-2]", "The resistance of the Σ7 (321)[-111] symmetric tilt boundary in cubic conductors"], "method": "Landauer transmission at zero bias between two semi-infinite perfect crystals, from plane-wave PAW DFT in our DFT code, in r²SCAN, PBEsol, LAK (the meta-GGA of Lebeda, Aschebrock and Kümmel) and PBEsol+SOC (with spin–orbit coupling), all on one structure. The junction's potential comes from a slab of 122 atoms, with about 15 Å or more of each crystal, k-points that span 38 Å or more, a Gaussian smearing of 0.1 eV and no search for lower electronic states. The program then solved that slab again with Fermi–Dirac occupations at 300 K, on k-points that it chose for an error of 1% in the resistance (988 inequivalent ones in r²SCAN, where the table of runs counts the first run's). Each crystal's potential comes from a bulk run of its own. The plane waves fade out smoothly around 570 eV in r²SCAN, 330 eV in PBEsol, 570 eV in LAK and 330 eV in PBEsol+SOC. The conductance per area, G, is averaged over the electrons' energies at 300 K, with the atoms at rest, and is summed over 1,906 inequivalent k-points in r²SCAN, which the program refined. With G₁ and G₂ the perfect crystals' ballistic conductances, the specific resistance is 1/G − (1/G₁ + 1/G₂)/2, a formula that takes the arriving electrons' directions to be randomised. 1 fΩ m² is 10⁻¹⁵ Ω m².", "structure_found_by": "The clean boundary is flat, ordered and at 0 K. 542 trials on interatomic potentials, ranked by the learned potential PET-MAD, proposed its forms, at the crystal's own composition. r²SCAN relaxed the best in a periodic bicrystal, whose boundaries are about 12 Å apart, and this is the lowest that ended soundly, or the simplest that ties with it. It was then set between two perfect crystals at r²SCAN's lattice, which were held at the offset of that bicrystal's grains, and r²SCAN relaxed the 19 Å between them again, in a slab with about 7 Å or more of each.", "tests": "On 15 ordered grain boundaries in 11 conductors, 25 Å of each crystal in the slab changed the resistance by at most 0.5%. Relaxing a region about 10 Å thicker around each of those boundaries changed its resistance by at most 2%. As a second code, SIESTA with TBtrans repeated 200 of our smaller ordered boundaries in PBEsol, on the same structures and by the same formula. Of those, 95 had a guest, and 183 were drawn at random. It gave no result on 2 more. Our DFT code's whole resistance differed from SIESTA's by a median 1.3%, and by at most 20%.", "lab_check": "We found no usable measurement of the resistance of a boundary or fault in such a compound. On elemental metals' clean boundaries this method missed its lab check, as in earlier studies, since real polycrystals resisted up to several times as much.", "doubts": ["Some of these results are doubtful; see the notes after them."], "results": {"r²SCAN": {"specific_resistance_fOhm_m2": 6.29, "conductance_per_fOhm_m2": 0.1052, "perfect_crystal's_ballistic_conductance_per_fOhm_m2": 0.311, "percent_of_channels_reflected": 66.2, "program's_estimate_of_the_k_sum's_error_in_the_conductance_percent": 0.7}, "PBEsol": {"specific_resistance_fOhm_m2": 5.7, "conductance_per_fOhm_m2": 0.1142, "perfect_crystal's_ballistic_conductance_per_fOhm_m2": 0.327, "percent_of_channels_reflected": 65.1, "program's_estimate_of_the_k_sum's_error_in_the_conductance_percent": 0.7}, "LAK": {"specific_resistance_fOhm_m2": 7.44, "conductance_per_fOhm_m2": 0.09108, "perfect_crystal's_ballistic_conductance_per_fOhm_m2": 0.283, "percent_of_channels_reflected": 67.8, "program's_estimate_of_the_k_sum's_error_in_the_conductance_percent": 0.7}, "PBEsol+SOC": {"specific_resistance_fOhm_m2": 7.39, "conductance_per_fOhm_m2": 0.09452, "perfect_crystal's_ballistic_conductance_per_fOhm_m2": 0.314, "percent_of_channels_reflected": 69.9, "program's_estimate_of_the_k_sum's_error_in_the_conductance_percent": 0.8}}, "range_across_methods_as_percent_of_their_mean": 26.0, "resistivity_that_one_such_boundary_across_a_line_every_10_nm_would_add_uOhm_cm": {"r²SCAN": 62.9, "PBEsol": 57.0, "LAK": 74.4, "PBEsol+SOC": 73.9}, "copper_calculated_likewise": {"boundary": "Σ5 (210)[001] symmetric tilt boundary", "specific_resistance_fOhm_m2": {"r²SCAN": 0.142, "PBEsol": 0.14, "LAK": 0.146}, "this_boundary's_over_that": {"r²SCAN": 44, "PBEsol": 41, "LAK": 51}}, "the_boundary": {"about": "In r²SCAN, for the clean boundary in the periodic bicrystal. A bond joins unlike atoms within 3.24 Å. An atom is disturbed if its neighbours lie, as a root mean square, over a tenth of the shortest bond from their places in either grain.", "lattice_constants_A": [2.994, 2.994, 2.994], "energy_J_m2": 1.203, "excess_volume_A3_per_A2": 0.38, "repeat's_area_A2": 33.5, "the_boundary's_plane_is": "no mirror or glide plane", "disturbed_atoms_per_nm2": 35.8, "net_bonds_missing_per_nm2": 17.9, "shortest_distances_A": {"bicrystal": {"Al–Al": 2.8, "Al–Ir": 2.43, "Ir–Ir": 2.82}, "bulk": {"Al–Al": 2.99, "Al–Ir": 2.59, "Ir–Ir": 2.99}}}, "its_electrons": {"method": "r²SCAN", "percent_reflected_at_0.15_eV_below_the_Fermi_level_at_it_and_0.15_eV_above": [62, 66, 71], "least_and_most_Bader_charge_e": {"between_the_crystals": {"Al": [2.16, 2.33], "Ir": [-2.7, -2.0]}, "in_the_lower_crystal": {"Al": 2.33, "Ir": -2.33}}}, "structure": {"repeat_in_the_plane_A": [[5.1851, 0.0, 0.0], [1.7284, 6.4669, 0.0]], "lower_crystal": {"fills_the_heights_below_A": 3.161, "vectors_A": [[-5.1851, 0.0, 0.0], [-1.7284, -6.4669, 0.0], [1.7284, 2.3096, 0.8001]], "atoms_A": [["Ir", 1.724, 1.291, 5.961], ["Al", 2.589, 1.753, 8.362]]}, "atoms_between_A": [["Al", 0.85, 0.826, 3.551], ["Ir", 3.445, 0.827, 3.557], ["Al", 2.577, 3.139, 4.363], ["Ir", 5.167, 3.141, 4.355], ["Al", 4.308, 5.448, 5.178], ["Ir", 1.72, 5.444, 5.148], ["Al", 4.292, 1.285, 5.948], ["Ir", 1.701, 1.289, 5.932], ["Ir", 3.429, 3.602, 6.749], ["Al", 6.022, 3.602, 6.778], ["Ir", 5.172, 5.916, 7.527], ["Al", 2.584, 5.914, 7.612], ["Ir", 5.145, 1.735, 8.291], ["Al", 2.535, 1.73, 8.328], ["Ir", 1.666, 4.107, 9.135], ["Al", 4.291, 4.086, 9.197], ["Ir", 3.439, 6.341, 9.981], ["Al", 6.042, 6.343, 10.317], ["Ir", 3.417, 2.199, 10.582], ["Al", 0.799, 2.164, 10.601], ["Ir", 5.159, 4.357, 11.646], ["Al", 2.564, 4.439, 11.649], ["Al", 4.324, 1.915, 12.825], ["Ir", 1.698, 2.144, 12.86], ["Al", 4.22, 6.136, 13.287], ["Ir", 1.643, 5.983, 13.564], ["Al", 2.639, 3.826, 14.375], ["Ir", 5.187, 3.801, 14.42], ["Al", 0.806, 1.441, 15.1], ["Ir", 3.408, 1.472, 15.18], ["Al", 6.034, 5.652, 15.926], ["Ir", 3.448, 5.657, 15.959], ["Al", 4.297, 3.326, 16.724], ["Ir", 1.704, 3.328, 16.786], ["Ir", 5.169, 1.021, 17.562], ["Al", 2.575, 1.025, 17.539], ["Al", 2.582, 5.179, 18.322], ["Ir", 5.17, 5.181, 18.359], ["Al", 0.854, 2.87, 19.142], ["Ir", 3.45, 2.869, 19.156], ["Al", 4.311, 0.558, 19.939], ["Ir", 1.719, 0.56, 19.948], ["Al", 4.315, 4.717, 20.744], ["Ir", 1.723, 4.717, 20.742], ["Al", 2.59, 2.406, 21.548], ["Ir", 5.182, 2.406, 21.539]], "upper_crystal": {"fills_the_heights_above_A": 21.939, "vectors_A": [[5.1851, 0.0, 0.0], [1.7284, 6.4669, 0.0], [-1.7284, -2.3096, 0.8001]], "atoms_A": [["Ir", 5.189, 5.176, 18.339], ["Al", 4.325, 4.714, 20.739]]}}, "notes_on_the_results": {"doubts": ["In PBEsol+SOC: the program didn't reach its target for the k-points.", "In the transmission's longer slab r²SCAN leaves a force of 0.15 eV/Å on a relaxed atom."]}, "run_times": ["r²SCAN relaxation between two leads, in our DFT code (82 atoms): 13 s on one H200.", "r²SCAN transmission in our DFT code (122 atoms): 5,127 s on one H200.", "PBEsol transmission in our DFT code (122 atoms): 449 s on one H200.", "LAK transmission in our DFT code (122 atoms): 3,822 s on one H200.", "transmission in our DFT code, with no result as it passed its time limit: 7,204 s on one H200.", "PBEsol+SOC transmission in our DFT code (122 atoms): 29,487 s on 32 vCPUs (AMD EPYC)."]}